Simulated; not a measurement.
{"formula": "Pd2VTe3", "space_group": "P2_1/m", "property": "magnetic ground state among collinear orders", "method": {"name": "r²SCAN+rVV10", "program": "dft", "known_error": "On metals of V to Ni other than oxides and halides in our tests, it told rightly whether a magnet has a net moment or is an antiferromagnet in 82 of 96, made strong magnets' net moments 14% too large on average, and gave moments to 13 of 22 that have no magnetic order. Its competing phases and elements may have used any of our builds. Put on one zero, their energies agreed within 0.13 meV per atom in nine of ten, but about one magnetic run in fifty ended in another state."}, "notes": ["The moments are spins alone, and a site's is that within a sphere whose radius is about 0.4 of its atom's shortest bond.", "A label such as Pd2 counts that element's sites, in the structure's order.", "The values with spin–orbit coupling rest on a further run, with no atom moved and the spins started along c. All the others leave it out.", "Plain r²SCAN's moments in the antiferromagnetic metals that we tested were about right where the measured ones are large, but 1 to 2 μB too high where those are about 2 μB or less. Plain r²SCAN also gives moments, small or large, to many metals that have no magnetic order."], "caution": "Some of these results are doubtful; see the notes after them.", "structure": {"cell": {"a": 7.551, "b": 3.777, "c": 10.268, "beta": 103.64}, "sites": [["Pd", "2e", 0.0648, 0.25, 0.4287], ["Pd", "2e", 0.6059, 0.25, 0.0866], ["V", "2e", 0.2077, 0.25, 0.7054], ["Te", "2e", 0.5636, 0.25, 0.8136], ["Te", "2e", 0.6986, 0.25, 0.4718], ["Te", "2e", 0.9618, 0.25, 0.1672]], "relaxed_in": "r²SCAN+rVV10", "starting_structure": "a calculated one from the Alexandria database"}, "values": {"magnetic_order": "antiferromagnetic", "kind_of_order_is_decided_in_this_method": true, "net_moment_μB_per_formula_unit": 0.0, "site_moments_μB": {"Pd2": [0.14, -0.14], "V": [1.26, -1.26], "Te1": [0.08, -0.08], "Te2": [0.05, -0.05], "Te3": [0.09, -0.09]}, "with_spin_orbit": {"sizes_of_spin_moments_μB": {"V": 1.31}}, "without_it_on_the_same_k_points": {"sizes_of_spin_moments_μB": {"V": 1.26}}, "list_of_orders": [{"order": "the ground state's order (spins opposed in none of the V–V pairs at 3.75 Å, all at 5.01 Å, none at 6.87 Å and all at 7.02 Å)", "energy_meV_per_magnetic_atom": -17.1}, {"order": "spins opposed in none of the V–V pairs at 3.75 Å, all at 5.01 Å, none at 6.87 Å and none at 7.02 Å", "energy_meV_per_magnetic_atom": -16.5}, {"order": "spins opposed in none of the V–V pairs at 3.75 Å, all at 5.01 Å, all at 6.87 Å and all at 7.02 Å", "energy_meV_per_magnetic_atom": -15.8}, {"order": "spins opposed in none of the V–V pairs at 3.75 Å, all at 5.01 Å, all at 6.87 Å and none at 7.02 Å", "energy_meV_per_magnetic_atom": -13.5}, {"order": "parallel spins (0.8 μB on V)", "energy_meV_per_magnetic_atom": 0}, {"order": "spins opposed in all of the V–V pairs at 3.75 Å, half at 5.01 Å, half at 6.87 Å and half at 7.02 Å", "energy_meV_per_magnetic_atom": 3.3}]}, "ground_state": {"method": "r²SCAN+rVV10", "program": "dft", "energy_above_hull_meV_per_atom": 115}, "notes_on_the_results": {"notes": ["By their coarse meshes of k-points, the list's energies can be several meV off.", "Spins are parallel out to 3.78 Å, and opposed in all of the V–V pairs at 5.00 Å and in none at 6.86 Å. The spins form (001) layers 4.1 to 5.9 Å apart, two up and two down.", "This is the lowest state found from ten collinear starts. The list's distances and energies, per V, are from rougher runs with fewer k-points, on the structure relaxed from parallel spins. With the two compared states relaxed and with the full k-points, this state lies 18.1 meV per V below parallel spins. The list leaves out further states, from −7.8 up."]}}